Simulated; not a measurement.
{"formula": "Rb2Na3H5", "space_group": "C2/m", "property": "relaxed structure and formation energy", "method": {"name": "r²SCAN", "program": "dft", "known_error": "On compounds other than oxides and halides in our tests, it missed measured formation enthalpies by 0.06 eV per atom and volumes by 1.6% on average. Its competing phases and elements may have used any of our builds. Put on one zero, their energies agreed within 0.13 meV per atom in nine of ten, but about one magnetic run in fifty ended in another state."}, "notes": ["A learned potential took the relaxation's first steps, and DFT finished it. No distortion of lower symmetry was looked for, except any that an order of spins or orbitals brings, so the crystal may be unstable against one.", "The hull is built from a list of measured and predicted phases of these elements, in the same method. Most of those were relaxed by a learned potential and then loosely by DFT, which in a few left the potential's cell as it was.", "The formation energy leaves out zero-point energy, which matters with so much hydrogen.", "A label such as Na1 counts that element's sites, in the structure's order.", "The formation energy is relative to bcc Rb, bcc Na and H₂ molecules.", "Our list of phases has no other structure of this formula, so none was compared.", "The gap in r²SCAN is typically 20 to 30% too narrow, by our tests."], "structure": {"cell": {"a": 12.921, "b": 3.803, "c": 9.26, "beta": 124.35}, "sites": [["Rb", "4i", 0.1751, 0, 0.7642], ["Na", "2a", 0, 0, 0], ["Na", "4i", 0.3887, 0, 0.6285], ["H", "2d", 0, 0.5, 0.5], ["H", "4i", 0.1832, 0, 0.3208], ["H", "4i", 0.4207, 0, 0.0884]], "relaxed_in": "r²SCAN", "before_relaxation": {"source": "a calculated one from the Alexandria database", "space_group": "C2/m", "cell": {"a": 12.905, "b": 3.807, "c": 9.242, "beta": 124.25}, "sites": [["Rb", "4i", 0.1753, 0, 0.764], ["Na", "2a", 0, 0, 0], ["Na", "4i", 0.3891, 0, 0.6295], ["H", "2d", 0, 0.5, 0.5], ["H", "4i", 0.1828, 0, 0.3197], ["H", "4i", 0.4198, 0, 0.0875]]}}, "values": {"formation_energy_eV_per_atom": -0.254, "energy_above_hull_meV_per_atom": 21, "cohesive_energy_eV_per_atom": 1.89, "band_gap_eV": 3.66, "gap_is_direct": true, "least_direct_gap_eV": 3.66, "density_g_per_cm3": 2.17, "volume_Å3_per_atom": 18.78, "magnetic_order": "none", "dimensions_of_bonding": 3, "is_polar": false, "nearest_neighbours_Å": {"Na–H": 2.28, "Rb–H": 2.89}, "neighbours": {"Rb": "7 H at 2.89 to 3.04 Å", "Na1": "6 H (4 at 2.51 and 2 at 2.55 Å) [NaH₆ octahedron, angles 81 to 99°]", "Na2": "5 H at 2.28 to 2.57 Å [NaH₅ trigonal bipyramid]", "H1": "2 Na at 2.33 Å (180° apart) and 4 Rb at 2.91 Å", "H2": "4 Na (2 at 2.28, 1 at 2.55 and 1 at 2.57 Å) and 2 Rb at 3.04 Å", "H3": "3 Na (1 at 2.38 and 2 at 2.51 Å) and 3 Rb (1 at 2.89 and 2 at 2.99 Å)"}, "shortest_distances_of_other_pairs_Å": {"Na–Na": 3.46, "Rb–Na": 3.62, "Rb–Rb": 3.8}, "lowest_mixture_of_other_formulas": [{"formula": "NaH", "space_group": "Fm-3m", "share_of_atoms": 0.6, "formation_energy_eV_per_atom": -0.288, "structure_is_from": "the Materials Project"}, {"formula": "RbH", "space_group": "Fm-3m", "share_of_atoms": 0.4, "formation_energy_eV_per_atom": -0.257, "structure_is_from": "the Materials Project"}], "energy_above_that_mixture_meV_per_atom": 21}, "notes_on_the_results": {"notes": ["Through its 6 H, Na1 shares edges with 6 Na, and corners with 2 Na (Na–H–Na 172°). Through its 5 H, Na2 shares edges with 4 Na, and corners with 4 Na (Na–H–Na 113 to 180°). That count leaves out Rb.", "The relaxed crystal is itself among the listed phases, one from Alexandria.", "No moments survive from a start with parallel spins.", "The band gap is direct, at the zone-boundary point k = (0, 0, 0.5). The valence bands are as high at a point near k = (1, 0.45, −0.5), to within 0.01 eV. Here k is in the reciprocal axes of the conventional cell."]}, "run_times": {"relaxation_and_ground_state": ["The learned potential PET-MAD, first guess at the structure, which DFT may not use (10 atoms): 8 s on 4 vCPUs (AMD EPYC).", "r²SCAN single point, 2 runs (10 atoms): 8 s (60 k-points, spin-polarised) and 10 s (200 k-points) on 4 vCPUs (Intel Xeon).", "r²SCAN relaxation (10 atoms, 60 k-points, 5 steps): 11 s on 4 vCPUs (Intel Xeon).", "r²SCAN single point with band energies (10 atoms, 60 k-points, bands at 116 k-points): 6 s on 16 vCPUs (Intel Xeon).", "r²SCAN single point with band energies (10 atoms, 60 k-points, bands at 14 k-points): 8 s on 4 vCPUs (Intel Xeon).", "Together these used 4.6 vCPU-minutes."]}}